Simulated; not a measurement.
{"formula": "MgCu2", "space_group": "Fd-3m", "property": "surface energy and work function", "of": {"face": "(1 0 0)", "termination": "half a plane of Mg, with 2 Cu at 0.87 Å beneath it as cut"}, "method": {"name": "r²SCAN on a slab", "program": "dft", "known_error": "In our r²SCAN tests, work functions were 0.2 eV too low on average and up to 0.7 (37 faces of 16 crystals), and five elements' mean surface energies within 21% of measurement; compounds' are untested."}, "notes": ["The surface stress is rough: in our test on one face of a metal, it went from 0.8 to 1.9 N/m with the mesh and the thickness.", "The cut leaves half of one plane on each side, and a face that ends in a whole plane can have very different values.", "The cut breaks 41.3 Mg–Cu (2.88 Å), 16.5 Cu–Cu (2.46 Å) and 8.3 Mg–Mg (3.01 Å) bonds per nm², for the two new faces together.", "The slab is bare and stoichiometric. A learned potential (PET-OMat) chose its cut and starting positions, from which r²SCAN relaxed it. A reconstruction may have been missed, and no other thickness was tried."], "values": {"surface_energy_J_per_m2": 1.43, "work_function_eV": 3.92, "tensile_surface_stress_averaged_over_directions_N_per_m": 0.6, "outer_atoms_move_out_from_slab_middle_A": {"Mg": -0.22}}, "structure": {"origin_choice": 2, "cell": {"a": 6.958}, "sites": [["Mg", "8a", 0.125, 0.125, 0.125], ["Cu", "16d", 0.5, 0.5, 0.5]], "relaxed_in": "r²SCAN", "starting_structure": "a measured one from the Crystallography Open Database", "slab": {"atoms": 48, "thickness_A": 13.9, "surface_cell": {"a": 6.96, "b": 6.96, "gamma": 90.0}}}, "ground_state": {"method": "r²SCAN", "program": "dft", "energy_above_hull_meV_per_atom": 0, "magnetic_order": "none"}, "notes_on_the_results": {"notes": ["Another cut of this face gives 1.47 J/m², as the mean of its two sides.", "Another cut of this face gives 1.45 J/m²."]}, "run_times": {"this_property": ["The learned potential PET-OMat, first guess at the structure, which DFT may not use (6 atoms): 11 s on 4 vCPUs (AMD EPYC).", "The learned potential PET-OMat, screening and relaxations of candidate slabs, 3 runs (at most 112 atoms): from 37 s (1 face) to 1.7 min (7 faces) on 16 vCPUs (Intel Xeon), summing to 3.1 min.", "r²SCAN relaxation in a fixed cell, 8 runs (cell with vacuum, 4 steps): from 23 s (24 atoms, 64 k-points) to 1.9 min (48 atoms, 40 k-points) on 16 vCPUs, summing to 8.8 min.", "r²SCAN single point, 11 runs: from 24 s (12 atoms, 1,216 k-points) to 2.7 min (48 atoms, 77 k-points, cell with vacuum) on 16 vCPUs, summing to 11 min.", "r²SCAN single point, 3 runs (6 atoms): from 41 s (2,057 k-points) to 76 s (2,376 k-points) on 4 vCPUs (AMD EPYC), summing to 2.7 min.", "Together these used 6.3 vCPU-hours.", "These runs were for 8 cuts of its faces together."]}}